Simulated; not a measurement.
{"formula": "NiPd6Cu", "space_group": "C2/m", "property": "magnetic ground state among collinear orders", "method": {"name": "r²SCAN", "program": "dft", "known_error": "On metals of V to Ni other than oxides and halides in our tests, it told rightly whether a magnet has a net moment or is an antiferromagnet in 82 of 96, made strong magnets' net moments 14% too large on average, and gave moments to 13 of 22 that have no magnetic order. Its competing phases and elements may have used any of our builds. Put on one zero, their energies agreed within 0.13 meV per atom in nine of ten, but about one magnetic run in fifty ended in another state."}, "notes": ["The moments are spins alone, and a site's is that within a sphere whose radius is about 0.4 of its atom's shortest bond.", "A label such as Pd1 counts that element's sites, in the structure's order.", "Moments that are too large can reverse the polarisation's sign, as they do in iron.", "In our tests r²SCAN made most magnetic metals' net moments too large, a few by over half. A weak moment can be several times too large, and even a large one may not be real."], "caution": "Some of these results are doubtful; see the notes after them.", "values": {"magnetic_order": "ferromagnetic", "kind_of_order_is_decided_in_this_method": true, "net_moment_μB_per_formula_unit": 2.48, "magnetisation_T": 0.26, "site_moments_μB": {"Ni": 1.21, "Pd1": 0.25, "Pd2": 0.23, "Pd3": 0.22, "Cu": 0.03}, "spin_polarisation_at_fermi_level_percent": -62, "list_of_orders": [{"order": "parallel spins", "energy_meV_per_magnetic_atom": 0}, {"order": "spins opposed in none of the Ni–Ni pairs at 3.85 Å, none at 4.71 Å and half at 7.18 Å", "energy_meV_per_magnetic_atom": 15.4}, {"order": "spins opposed in none of the Ni–Ni pairs at 3.85 Å, none at 4.71 Å and all at 7.18 Å", "energy_meV_per_magnetic_atom": 27}, {"order": "spins opposed in half of the Ni–Ni pairs at 3.85 Å, 1/4 at 4.71 Å and 1/4 at 7.18 Å", "energy_meV_per_magnetic_atom": 42}, {"order": "spins opposed in all of the Ni–Ni pairs at 3.85 Å, half at 4.71 Å and half at 7.18 Å", "energy_meV_per_magnetic_atom": 62}]}, "structure": {"cell": {"a": 8.596, "b": 3.848, "c": 7.613, "beta": 115.94}, "sites": [["Ni", "2a", 0, 0, 0], ["Pd", "4i", 0.2451, 0, 0.8744], ["Pd", "4i", 0.2505, 0, 0.3753], ["Pd", "4i", 0.4985, 0, 0.753], ["Cu", "2c", 0, 0, 0.5]], "relaxed_in": "r²SCAN", "starting_structure": "a calculated one from the Alexandria database"}, "ground_state": {"method": "r²SCAN", "program": "dft", "energy_above_hull_meV_per_atom": 23}, "notes_on_the_results": {"notes": ["By their coarse meshes of k-points, the list's energies can be several meV off.", "The polarisation is averaged over about 0.1 eV, and is negative since it favours the minority spin.", "This is the lowest state found from nine collinear starts. The list's distances and energies, per Ni, are from rougher runs with fewer k-points, on the structure relaxed from parallel spins. With the two compared states relaxed and with the full k-points, the best other state of short period (spins opposed in none of the pairs at 3.85 Å, none at 4.71 Å and all at 7.18 Å) lies 24 meV per Ni higher. An order that turns over less often, as with two layers up and two down, or unevenly, as with one spin in four, lies closer to parallel spins, at +15.3 meV per Ni with the full k-points, but isn't counted as the best other state. The list leaves out further states, from +54 up."]}}